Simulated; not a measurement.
{"formula": "Bi2O3", "space_group": "P2_1/c", "property": "the elastic constants, and the bulk, shear and Young's moduli, in a hybrid", "method": {"name": "small strains in a hybrid, starting from the crystal as relaxed in B3LYP", "program": "dft", "run_in": "B3LYP", "as_run": ["The DFT code strained the relaxed crystal in B3LYP. Its stresses are corrected for a coarse k-mesh by runs of r²SCAN."], "by_quantity": ["bulk modulus: B3LYP, Hill's mean"], "in_general": "The crystal is strained slightly along each independent direction, in the hybrid that relaxed it and its own magnetic order. Each cell's atoms are relaxed on a coarse k-mesh, and r²SCAN's change of stress on a fine one corrects for that, except in a magnetic or correlated insulator, or where a strain nearly closes r²SCAN's gap. The moduli are Hill's means at 0 K. The DFT code relaxes the crystal and each strained cell's atoms, and gives the stresses. Our own scripts combine them and fit the constants."}, "notes": ["The DFT code strained the relaxed crystal in B3LYP. Its stresses are corrected for a coarse k-mesh by runs of r²SCAN."], "caution": "Some of these results are doubtful; see the notes after them.", "values": {"bulk_modulus_in_GPa": 31, "shear_modulus_in_GPa": 23, "Young's_modulus_in_GPa": 56}, "structure": {"cell": {"a": 5.922, "b": 8.693, "c": 7.672, "beta": 113.38}, "sites": [["Bi", "4e", 0.0261, 0.1718, 0.3581], ["Bi", "4e", 0.4565, 0.5334, 0.7218], ["O", "4e", 0.235, 0.5236, 0.9938], ["O", "4e", 0.2678, 0.5494, 0.3702], ["O", "4e", 0.2727, 0.1844, 0.2074]], "relaxed_in": "B3LYP", "starting_structure": "a measured one from the Crystallography Open Database"}, "notes_on_the_results": {"notes": ["Elastic constants in GPa (atoms relaxed under strains of about 1%, x along a and y in the plane of a and b): C₁₁ = 87.6, C₁₂ = 22.2, C₁₃ = 30.4, C₂₂ = 27.4, C₂₃ = 10.9, C₃₃ = 104, C₄₄ = 18.2, C₅₅ = 31.5, C₆₆ = 29.7, C₁₅ = 10.6, C₂₅ = 2.9, C₃₅ = 13.2, C₄₆ = 1.5.", "A polycrystal, by Hill's mean: bulk modulus 31.3 GPa, shear modulus 23.5 GPa, Young's modulus 56.3 GPa, Poisson's ratio 0.20. The crystal is so anisotropic that the mean is only a rough guide, since Reuss's and Voigt's bounds put the bulk modulus between 24.2 and 38.4 GPa.", "Held at the hybrid's lattice and not its own, and with its atoms relaxed, r²SCAN gives a bulk modulus of 22.9 GPa and a shear modulus of 20.4 GPa."]}, "run_times": {"this_calculation": ["r²SCAN relaxation in a fixed cell for the elastic constants, 9 runs (20 atoms, 48 k-points): from 31 s to 85 s (both of those: 6 steps) on 16 vCPUs, summing to 7.9 min.", "B3LYP relaxation in a fixed cell for the elastic constants, 8 runs (20 atoms, 12 k-points): from 2.1 min (4 steps) to 6.0 min (5 steps) on 16 vCPUs, summing to 32 min.", "r²SCAN single point for the elastic constants, 12 runs (20 atoms): from 5 s (12 k-points) to 16 s (48 k-points) on 4 vCPUs (AMD EPYC), summing to 1.8 min.", "r²SCAN single point for the elastic constants, 4 runs (20 atoms, 48 k-points): 6 to 7 s each on 16 vCPUs (AMD EPYC), summing to 26 s.", "Together these used 11 vCPU-hours."]}}